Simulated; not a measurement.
{"formula": "MgPt7As2", "space_group": "I4/mmm", "property": "relaxed structure and formation energy", "method": {"name": "r²SCAN", "program": "our DFT code", "known_error": "On compounds other than oxides and halides in our tests, it missed measured formation enthalpies by 0.06 eV per atom and volumes by 1.6% on average. Its competing phases and elements may have used any of our builds. Put on one zero, their energies agreed within 0.13 meV per atom in nine of ten, but about one magnetic run in fifty ended in another state."}, "notes": ["A learned potential took the relaxation's first steps, and DFT finished it. No distortion of lower symmetry was looked for, except any that an order of spins or orbitals brings, so the crystal may be unstable against one.", "The values with spin–orbit coupling rest on a further run, with no atom moved. All the others leave it out. In our tests on six compounds, our DFT code and VASP differed by 0.01 eV per atom on average in the coupling's effect on the formation energy.", "The hull is built from a list of measured and predicted phases of these elements, in the same method. Most of those were relaxed by a learned potential and then loosely by DFT, which in a few left the potential's cell as it was.", "In our tests the cohesive energies of 22 transition metals missed by 0.4 eV per atom on average, and a compound carries its elements' errors in proportion.", "The states at the Fermi level are averaged over about 0.1 eV.", "A label such as Pt1 counts that element's sites, in the structure's order.", "The formation energy is relative to hcp Mg, fcc Pt and black As (not its usual form).", "Our list of phases has no other structure of this formula, so none was compared."], "structure": {"cell": {"a": 3.944, "c": 20.923}, "sites": [["Mg", "2a", 0, 0, 0], ["Pt", "2b", 0, 0, 0.5], ["Pt", "4d", 0, 0.5, 0.25], ["Pt", "8g", 0, 0.5, 0.0956], ["As", "4e", 0, 0, 0.3298]], "relaxed_in": "r²SCAN", "before_relaxation": {"source": "a guess, made by putting other elements into a known structure and scaling its cell", "space_group": "I4/mmm", "cell": {"a": 4.044, "c": 20.312}, "sites": [["Mg", "2a", 0, 0, 0], ["Pt", "2b", 0, 0, 0.5], ["Pt", "4d", 0, 0.5, 0.25], ["Pt", "8g", 0, 0.5, 0.0986], ["As", "4e", 0, 0, 0.3297]]}}, "values": {"formation_energy_eV_per_atom": -0.41, "energy_above_hull_meV_per_atom": 53, "cohesive_energy_eV_per_atom": 5.13, "band_gap_eV": 0.0, "states_at_fermi_level_per_eV_per_atom": 0.39, "unenhanced_sommerfeld_coefficient_mJ_per_K2_per_mol_of_atoms": 0.92, "density_g_per_cm3": 15.71, "volume_Å3_per_atom": 16.27, "magnetic_order": "none", "formation_energy_with_spin_orbit_eV_per_atom": -0.368, "band_gap_with_spin_orbit_eV": 0.0, "states_at_fermi_level_with_spin_orbit_per_eV_per_atom": 0.4, "dimensions_of_bonding": 3, "is_polar": false, "nearest_neighbours_Å": {"Pt–As": 2.51, "Mg–Pt": 2.79}, "neighbours": {"Mg": "12 Pt (4 at 2.79 and 8 at 2.81 Å) [cuboctahedron]", "Pt1": "4 Mg at 2.79 Å and 8 Pt at 2.81 Å [cuboctahedron]", "Pt2": "4 As at 2.58 Å and 6 Pt (4 at 2.79 and 2 at 3.23 Å) [PtAs₄ tetrahedron, angles 99 to 115°]", "Pt3": "2 As at 2.51 Å (103° apart), 7 Pt (4 at 2.79, 2 at 2.81 and 1 at 3.23 Å) and 2 Mg at 2.81 Å", "As": "8 Pt (4 at 2.51 and 4 at 2.58 Å) [AsPt₈ cube]"}, "shortest_distances_of_other_pairs_Å": {"Mg–Mg": 3.94}, "lowest_mixture_of_other_formulas": [{"formula": "MgPt5As", "space_group": "P4/mmm", "share_of_atoms": 0.7, "formation_energy_eV_per_atom": -0.529, "structure_is_from": "the Materials Project"}, {"formula": "Pt5As2", "space_group": "C2/c", "share_of_atoms": 0.263, "formation_energy_eV_per_atom": -0.269, "structure_is_by_analogy": true}, {"formula": "PtAs2", "space_group": "Pa-3", "share_of_atoms": 0.037, "formation_energy_eV_per_atom": -0.592, "structure_is_from": "the Materials Project"}], "energy_above_that_mixture_meV_per_atom": 53}, "notes_on_the_results": {"notes": ["Through its 4 As, Pt2 shares edges with 6 Pt, and corners with 16 Pt (Pt–As–Pt 99 to 178°). Through its 2 As, Pt3 shares an edge with 1 Pt, and corners with 12 Pt (Pt–As–Pt 67 to 178°). That count leaves out Mg.", "No lower state came from starting with parallel spins."]}, "run_times": {"relaxation_and_ground_state": ["The learned potential PET-MAD, first guess at the structure, which DFT may not use (10 atoms): 12 s on 4 vCPUs (Intel Xeon).", "Our DFT code, r²SCAN single point, 5 runs (10 atoms): from 9 s (243 k-points, light settings) to 20 s (675 k-points) on 4 vCPUs (AMD EPYC), summing to 69 s.", "Our DFT code, r²SCAN relaxation (10 atoms, 256 k-points, 4 steps): 7 s on 16 vCPUs (AMD EPYC).", "Our DFT code, r²SCAN single point with band energies (10 atoms, 288 k-points, bands at 157 k-points): 10 s on 16 vCPUs (AMD EPYC).", "Our DFT code, r²SCAN single point with density of states (10 atoms, 144 k-points, 1,152-point k-mesh for the density of states): 19 s on 4 vCPUs (AMD EPYC).", "Our DFT code, r²SCAN+SOC single point with density of states (10 atoms, 144 k-points, 1,152-point k-mesh for the density of states): 27 s on 16 vCPUs (AMD EPYC).", "Together these used 18 vCPU-minutes."]}}